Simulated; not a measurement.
{"formula": "NiHg4", "space_group": "Im-3m", "property": "orbital make-up of the electronic states", "method": {"name": "r²SCAN, with Löwdin's projections of the states", "program": "our DFT code", "known_error": "In our tests on 61 crystals, our DFT code and VASP agreed within 0.05 eV on a centre and 1 point on a share nine times in ten, but another choice of orbitals often changes a share by 10 to 60% of itself, and typically moves a centre by 0.1 eV, or by 0.3 for an early metal's d and 0.7 for a metal's p."}, "notes": ["Our DFT code projects the states on free atoms' orbitals, made orthogonal by Löwdin's method, and our own script averages over energy, so counts and shares are approximate.", "A shell's centre is the mean energy of the middle 80% of its filled states, over all its element's atoms, and its marks are the means around their 10% and 90% points. Its count includes its share of the bonds, so a formally empty shell has one too.", "Energies are from the Fermi level, and states are counted down to −12 eV, or −17 for Hg 5d. A shell may have gaps between its marks, so its centre is a mean and needn't be a level. Weight in a distant band can pull a mark far out, and the centre too.", "Densities of states are of both spins, and are converged to about 5%, except beside narrow peaks and in dips. Those at the Fermi level are averaged over about 0.1 eV, so beside a steep edge they take in its tail.", "These states are calculated without spin–orbit coupling, which would split Hg 5d."], "caution": "Some of these results are doubtful; see the notes after them.", "structure": {"cell": {"a": 6.075}, "sites": [["Ni", "2a", 0, 0, 0], ["Hg", "8c", 0.25, 0.25, 0.25]], "relaxed_in": "r²SCAN", "starting_structure": "a calculated one from the Materials Project"}, "values": {"filled_shells": {"Ni 3d": {"electrons_per_atom": 9.0, "centre_eV": -1.5, "lower_mark_eV": -2.6, "upper_mark_eV": -1.0}, "Hg 5d": {"electrons_per_atom": 10.0, "centre_eV": -7.33, "lower_mark_eV": -8.2, "upper_mark_eV": -6.4}}, "states_at_the_fermi_level_per_eV_per_atom": 0.25, "mean_states_per_eV_per_atom_in_ranges_from_the_fermi_level": {"−1.5 to 0 eV": 0.91, "−0.3 to 0 eV": 0.35, "0 to 0.3 eV": 0.17, "0 to 1.5 eV": 0.34}, "shares_at_the_fermi_level_percent": {"Ni 3d": 22, "Hg 5d": 1, "the rest": 77}, "states_at_the_fermi_level_per_eV_per_atom_of_its_element": {"Ni 3d": 0.28, "Hg 5d": 0.004}}, "ground_state": {"method": "r²SCAN", "program": "our DFT code", "energy_above_hull_meV_per_atom": 0, "magnetic_order": "none"}, "notes_on_the_results": {"notes": ["Within 1.5 eV of the Fermi level the density of states, per eV and atom and averaged over about 0.1 eV, is highest (3.46) at −1.35 eV. It stays above half of that from −1.68 to −1.23 eV, which reaches beyond those 1.5 eV. Within 1.5 eV of the Fermi level it is lowest (0.11) at +0.30 eV.", "The rest of the states lies in shells that aren't named, such as most elements' outer s, or in no orbital, as between the atoms. At the Fermi level it is so large that the named shells are a poor description. Most metals' empty p shells aren't projected on, so their neighbours' counts and shares take in part of that weight."]}, "run_times": {"this_property": ["Our DFT code, r²SCAN single point with density of states (5 atoms, 8×8×8 k-mesh, 15×15×15 k-mesh for the density of states): 15 s on 4 vCPUs (AMD EPYC)."]}}